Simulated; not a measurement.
{"formula": "SrCaMgAs2", "space_group": "Cmc2_1", "property": "Seebeck coefficient against doping and temperature", "of": {"carriers": "holes"}, "method": {"name": "Boltzmann equation at a constant relaxation time, on r²SCAN's bands with spin–orbit coupling and without rVV10", "program": "The DFT code and BoltzTraP2 26.3.1", "known_error": "In our only tests with gaps over 1 eV in r²SCAN, on three oxides and TiCoSb, whose gaps reach 2.2 eV, it fell short of all 14 measured coefficients, typically by a third. Our checks add no k-points between the lines that a note describes, so a value can occasionally be off by several times what they show, above all where many bands cross near an edge, as in a supercell."}, "notes": ["Each mass is that of one parabolic band with as many holes and the same conductivity or Seebeck coefficient.", "The values without an axis are for grains of all orientations side by side.", "While one sign of carrier conducts, the coefficient depends on how the relaxation time changes with energy, and not on its length. The second set of values has scattering in proportion to the density of states, which in doped crystals missed measurements by more, nearly always falling short, and sometimes had the wrong sign.", "Doping only moves the Fermi level in the static crystal's bands, which is crude at 10²¹ per cm³. Phonon drag and polarons are left out, and whether the crystal can be so doped or so heated isn't calculated.", "The remaining notes are on the crystal's structure and ground state.", "The gap in r²SCAN+rVV10 is typically 20 to 30% too narrow, by our tests."], "values": {"net_doping_per_cm3": [1e+18, 1e+19, 1e+20, 1e+21], "seebeck_coefficient_microvolt_per_K": {"300 K": [409, 219, 77, 31], "600 K": [513, 318, 149, 64], "900 K": [585, 390, 209, 93]}, "seebeck_coefficient_with_scattering_by_density_of_states_microvolt_per_K": {"300 K": [352, 163, 30, 6], "600 K": [441, 246, 74, 5], "900 K": [499, 304, 120, 12]}, "seebeck_coefficient_by_axis_microvolt_per_K": {"a": {"300 K": [420, 231, 92, 41], "600 K": [540, 346, 179, 83], "900 K": [622, 429, 248, 120]}, "b": {"300 K": [414, 223, 77, 29], "600 K": [512, 317, 144, 75], "900 K": [583, 388, 207, 114]}, "c": {"300 K": [405, 215, 73, 27], "600 K": [506, 311, 141, 51], "900 K": [574, 378, 196, 71]}}, "conductivity_over_relaxation_time_1e18_per_ohm_m_s": {"300 K": [0.063, 0.61, 4.8, 24], "600 K": [0.05, 0.49, 4.2, 24], "900 K": [0.04, 0.39, 3.5, 22]}, "conductivity_over_relaxation_time_by_axis_1e18_per_ohm_m_s": {"a": {"300 K": [0.028, 0.28, 2.6, 22], "600 K": [0.026, 0.26, 2.5, 22], "900 K": [0.024, 0.24, 2.4, 21]}, "b": {"300 K": [0.03, 0.29, 2.4, 9.3], "600 K": [0.024, 0.24, 2.0, 9.9], "900 K": [0.019, 0.19, 1.7, 10]}, "c": {"300 K": [0.13, 1.3, 9.4, 42], "600 K": [0.1, 0.97, 8.0, 39], "900 K": [0.076, 0.75, 6.6, 36]}}, "undoped_seebeck_coefficient_microvolt_per_K": {"600 K": -230, "900 K": -219}, "undoped_seebeck_coefficient_with_scattering_by_density_of_states_microvolt_per_K": {"600 K": -400, "900 K": -361}, "undoped_seebeck_coefficient_by_axis_microvolt_per_K": {"a": {"600 K": -886, "900 K": -622}, "b": {"600 K": -117, "900 K": -145}, "c": {"600 K": 612, "900 K": 367}}, "undoped_conductivity_over_relaxation_time_1e18_per_ohm_m_s": {"600 K": 1.8e-05, "900 K": 0.0019}, "undoped_conductivity_over_relaxation_time_by_axis_1e18_per_ohm_m_s": {"a": {"600 K": 2.6e-05, "900 K": 0.0029}, "b": {"600 K": 7.6e-06, "900 K": 0.00081}, "c": {"600 K": 1.9e-05, "900 K": 0.0019}}, "undoped_carriers_of_each_sign_per_cm3": {"600 K": 140000000000000.0, "900 K": 1.8e+16}, "fermi_level_below_the_valence_band_top_eV": {"300 K": [-0.06, 0.01, 0.12, 0.37], "600 K": [-0.18, -0.06, 0.09, 0.36], "900 K": [-0.34, -0.16, 0.04, 0.34]}, "conductivity_mass_in_electron_masses": {"300 K": [0.45, 0.46, 0.59, 1.2], "600 K": [0.56, 0.58, 0.68, 1.2], "900 K": [0.71, 0.72, 0.8, 1.3]}, "seebeck_mass_in_electron_masses": {"300 K": [0.52, 0.52, 0.57, 1.1], "600 K": [0.58, 0.59, 0.65, 1.1], "900 K": [0.68, 0.69, 0.75, 1.1]}, "highest_power_factor_over_relaxation_time_1e10_W_per_m_K2_s": {"300 K": 3.4, "600 K": 9.8, "900 K": 20}, "doping_at_that_power_factor_per_cm3": {"300 K": 3e+19, "600 K": 7e+20, "900 K": 8e+20}, "seebeck_coefficient_at_that_power_factor_microvolt_per_K": {"300 K": 137, "600 K": 75, "900 K": 103}, "with_a_coefficient_of_at_least_100_microvolt_per_K": {"highest_power_factor_over_relaxation_time_1e10_W_per_m_K2_s": {"600 K": 9.5}, "doping_at_that_power_factor_per_cm3": {"600 K": 3e+20}, "seebeck_coefficient_at_that_power_factor_microvolt_per_K": {"600 K": 101}}, "gap_of_these_bands_eV": 1.26}, "structure": {"cell": {"a": 4.376, "b": 16.999, "c": 7.066}, "sites": [["Sr", "4a", 0, 0.1994, 0], ["Ca", "4a", 0, 0.0282, 0.309], ["Mg", "4a", 0, 0.404, 0.1455], ["As", "4a", 0, 0.1695, 0.5476], ["As", "4a", 0, 0.4419, 0.519]], "relaxed_in": "r²SCAN+rVV10", "starting_structure": "a calculated one, made by putting other elements into a structure from the Materials Project or the Crystallography Open Database and relaxing it with the learned potential PET-OMat"}, "ground_state": {"method": "r²SCAN+rVV10", "program": "dft", "energy_above_hull_meV_per_atom": 0, "magnetic_order": "none"}, "notes_on_the_results": {"notes": ["The bands have a gap of 1.26 eV, against a gap of 1.30 eV without spin–orbit coupling.", "Within 0.3 eV of their top, the valence bands have maxima at Γ (one valley) and at Γ (one valley, 0.24 eV lower).", "The sums count the calculated bands' states within 1.2 eV of the band edges, with BoltzTraP2's limit on the Fermi function's argument (fd._FD_XMAX) set to 60. For the second set, our script finds the mean squared velocity at each energy in bins of 0.005 meV, on up to eight randomly shifted k-meshes.", "BoltzTraP2 interpolated the bands from 342 k-points that symmetry leaves distinct, and misses further points near the edges by about 1 meV. The crystal's lattice planes lie up to 8.5 Å apart, so each k-point near a band edge was put on a line of 12 across the zone, at right angles to those planes. As a check, the sums were repeated with lines of half as many, and with a Fourier series that is smoother from one line to the next, each time with other random shifts. That changes the given tables of Seebeck coefficients and conductivities by 5% or less, with a coefficient's size taken as at least 86 μV/K and at most 500.", "The undoped values hang on the gap, and the coefficient above all on the assumption that electrons and holes have the same relaxation time. At 600 and 900 K they hold only for a perfect crystal, since a real one's defects can outnumber so few carriers. At 300 K so few carriers cross the gap that they aren't given.", "The highest power factor is sought among the dopings of 10¹⁷ to 10²¹ per cm³ that give the coefficient the carriers' own sign, and leave the Fermi level within 0.5 eV of the gap. At 600 K its coefficient is under 100 μV/K in size, so the carriers' own conduction of heat would leave a poor thermoelectric."]}, "run_times": {"this_property": ["r²SCAN single point, 2 runs (10 atoms): 12 s (40 k-points) and 20 s (162 k-points) on 4 vCPUs (AMD EPYC).", "r²SCAN single point with band energies, 3 runs (10 atoms, 40 k-points): from 12 s (bands at 8 k-points) to 24 s (bands at 63 k-points) on 4 vCPUs (AMD EPYC), summing to 53 s.", "r²SCAN+SOC single point with band energies, 3 runs (10 atoms, 40 k-points): from 32 s (bands at 40 k-points) to 65 s (bands at 79 k-points) on 16 vCPUs (Intel Xeon), summing to 2.6 min.", "r²SCAN+SOC single point with band energies (10 atoms, 40 k-points, bands at 183 k-points): 2.0 min on 16 vCPUs (Intel Xeon).", "BoltzTraP2, band interpolation and Boltzmann transport, 3 runs (10 atoms, 16 bands): from 10 s to 26 s (both of those: 342 irreducible k-points) on 4 vCPUs (AMD EPYC), summing to 55 s.", "BoltzTraP2, band interpolation and search for valleys (10 atoms, 16 bands, 165 irreducible k-points): 2 s on 4 vCPUs (AMD EPYC).", "Together these used 84 vCPU-minutes."]}}